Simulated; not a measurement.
{"formula": "Ba5MnN5", "space_group": "C2/m", "property": "band gap and magnetic moments under pressure", "method": {"name": "r²SCAN, from cells of slightly less and more volume with the shape and atoms relaxed, at 0 K", "program": "dft", "known_error": "In our tests of r²SCAN on nine mostly stiff crystals without moments, the gap's dE/d ln V was on average 1.0 eV from the measured one and its dE/dP 7 meV per GPa, though a soft crystal's error per GPa can be many times that, and those tests say nothing of a magnet's slopes."}, "notes": ["The remaining notes are on the crystal's structure and ground state.", "r²SCAN can choose the wrong magnetic order, or give one to a crystal that really has none."], "caution": "Some of these results are doubtful; see the notes after them.", "structure": {"cell": {"a": 10.51, "b": 11.713, "c": 9.437, "beta": 111.1}, "sites": [["Ba", "4i", 0.0757, 0, 0.2026], ["Ba", "4i", 0.3345, 0, 0.0086], ["Ba", "4i", 0.3875, 0, 0.6145], ["Ba", "8j", 0.1724, 0.2645, 0.7584], ["Mn", "4g", 0, 0.2428, 0], ["N", "4i", 0.3508, 0, 0.3113], ["N", "8j", 0.0602, 0.3264, 0.1606], ["N", "8j", 0.1293, 0.153, 0.9935]], "relaxed_in": "r²SCAN", "starting_structure": "a guess, made by putting other elements into another crystal's structure, and relaxing or resizing it with learned potentials"}, "values": {"gap_slope_with_pressure_meV_per_GPa": -10.0, "gap_slope_with_log_volume_eV": 0.35, "least_direct_gap_slope_with_log_volume_eV": 0.65, "log_moment_slope_with_log_volume": 0.17, "hydrostatic_bulk_modulus_GPa": 35.2}, "ground_state": {"method": "r²SCAN", "program": "dft", "energy_above_hull_meV_per_atom": 0, "band_gap_eV": 0.13, "magnetic_order": "antiferromagnetic"}, "notes_on_the_results": {"notes": ["With 1% less and more volume (steps of 0.01 in ln V), and the shape and atoms relaxed, in the same magnetic order, the pressure changes by +0.36 and −0.35 GPa, which is a bulk modulus of 35.2 GPa. Each 1% of volume changes a by 0.26%, b by 0.19% and c by 0.56%, and the angles too.", "The r²SCAN gap changes by −4 meV when squeezed and by +3 meV when stretched, so dE/d ln V is 0.35 eV and dE/dP is −10.0 meV per GPa.", "The least direct gap changes by −7 meV when squeezed and by +6 meV when stretched, so its dE/d ln V is 0.65 eV and its dE/dP is −18.5 meV per GPa.", "The integral of the spin density's size, which is 0.16 μB per atom, changes by −0.16% when squeezed and by +0.18% when stretched, so d ln m/d ln V is 0.17.", "A slope of under 1 eV in the volume is within the method's error, so even its sign is unsure.", "The remaining notes are on the crystal's structure and ground state.", "Calculated moments can open a gap as narrow as this crystal's in one that is really a metal, as r²SCAN's do in TaSe₂, though a real gap may also be wider."]}, "run_times": {"this_property": ["r²SCAN relaxation in a fixed cell, 9 runs (44 atoms, 40 k-points, spin-polarised): from 3.0 min (3 steps) to 7.8 min (5 steps) on 16 vCPUs (Intel Xeon), summing to 45 min.", "r²SCAN single point with band energies, 3 runs (44 atoms, 40 k-points, spin-polarised): from 3.3 min (bands at 86 k-points) to 5.1 min (bands at 110 k-points) on 16 vCPUs, summing to 13 min.", "Together these used 15 vCPU-hours."]}}